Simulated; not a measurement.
{"formula": "EuGd2BeO5", "space_group": "P2_1/c", "property": "band gap and magnetic moments under pressure", "method": {"name": "r²SCAN, from cells of slightly less and more volume with the shape and atoms relaxed, at 0 K", "program": "dft", "known_error": "In our tests of r²SCAN on nine mostly stiff crystals without moments, the gap's dE/d ln V was on average 1.0 eV from the measured one and its dE/dP 7 meV per GPa, though a soft crystal's error per GPa can be many times that, and those tests say nothing of a magnet's slopes."}, "notes": ["The remaining notes are on the crystal's structure and ground state.", "r²SCAN can make the volume of a compound of divalent Eu 5% too small.", "r²SCAN puts europium's filled 4f states too high, so the real gap may be much wider than r²SCAN's.", "r²SCAN can choose the wrong magnetic order, or give one to a crystal that really has none."], "caution": "Some of these results are doubtful; see the notes after them.", "values": {"gap_slope_with_pressure_meV_per_GPa": -1.5, "gap_slope_with_log_volume_eV": 0.22, "least_direct_gap_slope_with_log_volume_eV": 0.19, "log_moment_slope_with_log_volume": 0.03, "hydrostatic_bulk_modulus_GPa": 148}, "structure": {"cell": {"a": 7.126, "b": 6.475, "c": 9.395, "beta": 90.44}, "sites": [["Eu", "4e", 0.0203, 0.0821, 0.3277], ["Gd", "4e", 0.2507, 0.5953, 0.4775], ["Gd", "4e", 0.4774, 0.083, 0.3236], ["Be", "4e", 0.2549, 0.1926, 0.5996], ["O", "4e", 0.0592, 0.1938, 0.0657], ["O", "4e", 0.269, 0.1325, 0.7747], ["O", "4e", 0.2745, 0.6658, 0.7208], ["O", "4e", 0.2707, 0.522, 0.0092], ["O", "4e", 0.4431, 0.181, 0.0687]], "relaxed_in": "r²SCAN", "starting_structure": "a measured one from the Crystallography Open Database"}, "ground_state": {"method": "r²SCAN", "program": "dft", "energy_above_hull_meV_per_atom": 0, "band_gap_eV": 0.88, "magnetic_order": "ferrimagnetic", "kind_of_order_is_decided_in_this_method": false}, "notes_on_the_results": {"notes": ["With 2% less and more volume (steps of 0.02 in ln V), and the shape and atoms relaxed, in the same magnetic order, the pressure changes by +3.12 and −2.80 GPa, which is a bulk modulus of 148 GPa. Each 1% of volume changes a by 0.16%, b by 0.44% and c by 0.40%, and the angles too.", "The r²SCAN gap changes by −4 meV when squeezed and by +4 meV when stretched, so dE/d ln V is 0.22 eV and dE/dP is −1.5 meV per GPa.", "The least direct gap changes by −4 meV when squeezed and by +4 meV when stretched, so its dE/d ln V is 0.19 eV and its dE/dP is −1.3 meV per GPa.", "The integral of the spin density's size, which is 2.34 μB per atom, changes by −0.05% when squeezed and by +0.05% when stretched, so d ln m/d ln V is 0.03. The net moment doesn't change.", "A slope of under 1 eV in the volume is within the method's error, so even its sign is unsure.", "The remaining notes are on the crystal's structure and ground state.", "The magnetic order is undecided, since the lowest states are too close to rank with confidence."]}, "run_times": {"this_property": ["r²SCAN relaxation in a fixed cell, 7 runs (36 atoms, 96 k-points, spin-polarised): from 73 s (3 steps) to 2.4 min (4 steps) on 16 vCPUs (AMD EPYC), summing to 13 min.", "r²SCAN single point with band energies, 3 runs (36 atoms, 96 k-points, spin-polarised): from 41 s (bands at 34 k-points) to 61 s (bands at 36 k-points) on 16 vCPUs (AMD EPYC), summing to 2.6 min.", "Together these used 4.2 vCPU-hours."]}}